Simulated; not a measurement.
{"formula": "Na2CaP4O12", "space_group": "P4/nbm", "property": "Seebeck coefficient against doping and temperature", "of": {"carriers": "holes"}, "method": {"name": "Boltzmann equation at a constant relaxation time, on r²SCAN's bands with spin–orbit coupling", "program": "The DFT code and BoltzTraP2 26.3.1", "known_error": "In our only tests with gaps over 1 eV in r²SCAN, on three oxides and TiCoSb, whose gaps reach 2.2 eV, it fell short of all 14 measured coefficients, typically by a third. Our checks add no k-points between the lines that a note describes, so a value can occasionally be off by several times what they show, above all where many bands cross near an edge, as in a supercell."}, "notes": ["Each mass is that of one parabolic band with as many holes and the same conductivity or Seebeck coefficient.", "The values without an axis are for grains of all orientations side by side.", "While one sign of carrier conducts, the coefficient depends on how the relaxation time changes with energy, and not on its length. The second set of values has scattering in proportion to the density of states, which in doped crystals missed measurements by more, nearly always falling short, and sometimes had the wrong sign.", "Doping only moves the Fermi level in the static crystal's bands, which is crude at 10²¹ per cm³. Phonon drag and polarons are left out, and whether the crystal can be so doped or so heated isn't calculated.", "The remaining notes are on the crystal's structure and ground state.", "The gap in r²SCAN is typically 20 to 30% too narrow, by our tests."], "caution": "Some of these results are doubtful; see the notes after them.", "values": {"net_doping_per_cm3": [1e+18, 1e+19, 1e+20, 1e+21], "seebeck_coefficient_microvolt_per_K": {"300 K": [568, 371, 183, 47], "600 K": [676, 478, 284, 119], "900 K": [759, 561, 364, 183]}, "seebeck_coefficient_with_scattering_by_density_of_states_microvolt_per_K": {"300 K": [512, 315, 129, -21], "600 K": [609, 411, 215, 36], "900 K": [683, 484, 287, 97]}, "seebeck_coefficient_by_axis_microvolt_per_K": {"a": {"300 K": [561, 363, 174, 13], "600 K": [655, 457, 262, 90], "900 K": [736, 538, 342, 161]}, "c": {"300 K": [578, 381, 196, 76], "600 K": [699, 501, 308, 143], "900 K": [780, 581, 385, 201]}}, "conductivity_over_relaxation_time_1e18_per_ohm_m_s": {"300 K": [0.014, 0.14, 1.3, 7.2], "600 K": [0.0077, 0.077, 0.73, 4.7], "900 K": [0.004, 0.04, 0.39, 3.1]}, "conductivity_over_relaxation_time_by_axis_1e18_per_ohm_m_s": {"a": {"300 K": [0.012, 0.12, 1.1, 5.0], "600 K": [0.0062, 0.061, 0.57, 3.3], "900 K": [0.0029, 0.029, 0.28, 2.0]}, "c": {"300 K": [0.017, 0.16, 1.6, 11], "600 K": [0.011, 0.11, 1.0, 7.7], "900 K": [0.0063, 0.063, 0.61, 5.1]}}, "fermi_level_below_the_valence_band_top_eV": {"300 K": [-0.11, -0.05, 0.02, 0.14], "600 K": [-0.29, -0.17, -0.05, 0.09], "900 K": [-0.52, -0.35, -0.17, 0.02]}, "conductivity_mass_in_electron_masses": {"300 K": [2.1, 2.1, 2.2, 3.9], "600 K": [3.7, 3.7, 3.9, 5.9], "900 K": [7.0, 7.1, 7.3, 9.2]}, "seebeck_mass_in_electron_masses": {"300 K": [1.8, 1.8, 1.8, 1.6], "600 K": [2.1, 2.1, 2.1, 2.2], "900 K": [2.6, 2.6, 2.6, 2.8]}, "highest_power_factor_over_relaxation_time_1e10_W_per_m_K2_s": {"300 K": 4.4, "600 K": 7.8, "900 K": 10}, "doping_at_that_power_factor_per_cm3": {"300 K": 1e+20, "600 K": 4e+20, "900 K": 1e+21}, "seebeck_coefficient_at_that_power_factor_microvolt_per_K": {"300 K": 158, "600 K": 178, "900 K": 183}, "gap_of_these_bands_eV": 6.35}, "structure": {"origin_choice": 2, "cell": {"a": 9.645, "c": 4.95}, "sites": [["Na", "4e", 0, 0, 0], ["Ca", "2a", 0.25, 0.25, 0], ["P", "8l", 0.5319, 0.25, 0.5], ["O", "8m", 0.1369, 0.8631, 0.3712], ["O", "16n", 0.0436, 0.1889, 0.2672]], "relaxed_in": "r²SCAN", "starting_structure": "a measured one from the Crystallography Open Database"}, "ground_state": {"method": "r²SCAN", "program": "dft", "energy_above_hull_meV_per_atom": 0, "magnetic_order": "none"}, "notes_on_the_results": {"notes": ["The bands have a gap of 6.35 eV, against a gap of 6.35 eV without spin–orbit coupling.", "Within 0.3 eV of their top, the valence bands have maxima at Γ (one valley), at A (one valley, 0.23 eV lower), at a point near k = (0.5, 0.4, 0.25) (2 valleys, 0.27 eV lower), at a point near k = (0, 0, 0.25) (2 valleys, 0.28 eV lower) and further off at other points. Here k is in the reciprocal axes of the conventional cell. Valleys with a barrier of under 15 meV between them count as one. Where two bands cross, the interpolation can make the crossing look like a valley.", "The sums count the calculated bands' states within 1.2 eV of the band edges, with BoltzTraP2's limit on the Fermi function's argument (fd._FD_XMAX) set to 60. For the second set, our script finds the mean squared velocity at each energy in bins of 0.005 meV, on up to eight randomly shifted k-meshes.", "BoltzTraP2 interpolated the bands from 314 k-points that symmetry leaves distinct, and misses further points near the edges by about 1 meV. The crystal's lattice planes lie up to 9.6 Å apart, so each k-point near a band edge was put on a line of 16 across the zone, at right angles to those planes. As a check, the sums were repeated with lines of half as many, with other random shifts. That changes the given tables of Seebeck coefficients and conductivities by 1% or less, with a coefficient's size taken as at least 86 μV/K and at most 500.", "The highest power factor is sought among the dopings of 10¹⁷ to 10²¹ per cm³ that give the coefficient the carriers' own sign, and leave the Fermi level within 0.5 eV of the gap. At 900 K it is still rising at one of those limits."]}, "run_times": {"this_property": ["r²SCAN+SOC single point with band energies, 3 runs (38 atoms, 24 k-points): from 17 s (bands at 18 k-points) to 1.9 min (bands at 41 k-points) on 16 vCPUs, summing to 3.0 min.", "r²SCAN+SOC single point with band energies, 2 runs (38 atoms, 24 k-points, bands at 131 k-points): 2.5 to 5.3 min each on 16 vCPUs (Intel Xeon).", "BoltzTraP2, band interpolation and Boltzmann transport, 2 runs (38 atoms, 24 bands): 33 s (158 irreducible k-points) and 36 s (314 irreducible k-points) on 4 vCPUs (AMD EPYC).", "BoltzTraP2, band interpolation and search for valleys (38 atoms, 24 bands, 58 irreducible k-points): 2 s on 4 vCPUs (Intel Xeon).", "Together these used 3.0 vCPU-hours."]}}